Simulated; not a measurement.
{"material": "amorphous Al₀.₈Ga₀.₂O₁.₅ on 4H-SiC", "family": "amorphous insulators on GaN and silicon carbide", "design": {"channel": "4H-SiC", "host": "Al", "guest": "Ga", "share": 0.2, "nitrogen": 0}, "what": "one cell of amorphous Al₀.₈Ga₀.₂O₁.₅", "formula": "Al40Ga10O75", "method": "Quenched from the melt with the learned potential PET-MAD, which also gave the vibrations, and relaxed with its cell in r²SCAN (our DFT code). The gap with vibrations is from one snapshot, so its difference from the gap at rest is noisy. A gap is at Γ. It passes over one filled level for every 20 anions, and up to as many empty ones that are spread over fewer than ten atoms. Our DFT code is version 0.2.0, and VASP is version 6.6.1, in our patched build r10. PET-MAD gives forces in two ways, as the gradient of its energy and by a quicker direct prediction, which needn't agree with it. This cell was quenched with the gradient, and the glasses in the method's own check against measurements with the direct forces. The optical permittivity is from r²SCAN in VASP.", "check_against_measurements": {"summary": "Barriers for holes were compared with 18 photoemission values from three groups, mostly of simple oxides on GaN. A change of insulator within one group's values was 0.63 eV off, against 1.03 eV for predicting no change, but among the metal oxides alone it was hardly better than predicting no change. Barriers for electrons failed the same check (1.6 eV off, no better than no change), and oxynitrides, the interface's own dipole and the other properties are unchecked.", "properties": {"barrier for holes": {"bar": "missed, with an error in a change of 0.63 eV, where 0.5 was allowed and predicting no change gives 1.03", "least_change_taken_as_resolved": "0.65 eV"}}, "failed": {"barrier for electrons": "an error in a change of 1.63 eV, against a bar of 0.50 and 1.60 for predicting no change"}}, "known_limit": "Against 12 measured cases on GaN and SiC, ten of this method's conduction edges were within about 0.8 eV, as often high as low. MgO's was about 3 eV too low, and that of an oxide of Al and Ti 1.5 eV too high. So a change in the barrier for electrons between insulators was no better than predicting none.", "caveats": ["By our own rule, a cell is partly crystallised if its cations' strongest Bragg peak is over half a perfect crystal's. Glassy ones have 0.15 to 0.4 of it, and some lie between.", "The hybrid's gaps of these glasses can miss those of real films by about 2 eV either way. Silica's is 9.9 eV against a measured 8.9 (Afanas'ev and Stesmans, 2000), and MgO's barriers on GaN are 2.3 eV for holes and 0.1 for electrons, against a measured 1.2 and 2.8 (Supardan and colleagues, 2019)."], "quench_ps": 13.8, "partly_crystallised": false, "density_g_cm3": 3.614, "optical_permittivity_zz": 2.951, "gap_ev": {"r2scan": 3.768, "hse06": 4.879, "dielectric_dependent_pbe0": 6.533, "dielectric_dependent_pbe0_with_vibrations": 6.38}, "cations": {"Al": {"anions_around": 4.625, "median_bond_angstrom": 1.827}, "Ga": {"anions_around": 4.5, "median_bond_angstrom": 1.887}}, "largest_force_left_ev_angstrom": 0.052, "structure_from_learned_potential": {"lattice_angstrom": [[11.127, 0.0, 0.0], [0.0, 11.127, 0.0], [0.0, 0.0, 11.127]], "sites_fractional": [["Ga", 0.7702, 0.6565, 0.4561], ["O", 0.1058, 0.2393, 0.5818], ["O", 0.9722, 0.7036, 0.2255], ["O", 0.9263, 0.3761, 0.878], ["O", 0.4926, 0.97, 0.0873], ["O", 0.3111, 0.5258, 0.974], ["O", 0.7971, 0.5994, 0.1099], ["Al", 0.8573, 0.3455, 0.7389], ["O", 0.6849, 0.5494, 0.3644], ["O", 0.7216, 0.0534, 0.0588], ["O", 0.3419, 0.3474, 0.131], ["O", 0.8155, 0.1712, 0.219], ["O", 0.0959, 0.6585, 0.6057], ["O", 0.6928, 0.6485, 0.5961], ["Al", 0.0628, 0.7292, 0.9436], ["O", 0.068, 0.8651, 0.8627], ["Al", 0.1617, 0.9875, 0.821], ["Al", 0.5518, 0.6858, 0.1287], ["Ga", 0.7838, 0.1121, 0.599], ["Ga", 0.1906, 0.3212, 0.1939], ["O", 0.9269, 0.6254, 0.4381], ["Al", 0.1749, 0.5879, 0.7182], ["Al", 0.9121, 0.2981, 0.2373], ["Al", 0.2706, 0.9182, 0.3931], ["Al", 0.6357, 0.3797, 0.8907], ["Ga", 0.5951, 0.1642, 0.3504], ["Al", 0.0936, 0.824, 0.5892], ["O", 0.7359, 0.516, 0.9079], ["O", 0.8873, 0.4491, 0.2833], ["Al", 0.4128, 0.6059, 0.8759], ["Al", 0.4123, 0.7798, 0.533], ["Al", 0.6894, 0.6708, 0.9245], ["O", 0.3254, 0.9953, 0.809], ["O", 0.3562, 0.7636, 0.8885], ["Ga", 0.3039, 0.7939, 0.0444], ["Ga", 0.2348, 0.3137, 0.6814], ["Al", 0.3589, 0.0673, 0.0717], ["O", 0.6907, 0.7914, 0.0412], ["O", 0.9092, 0.7581, 0.9675], ["O", 0.1761, 0.8577, 0.2763], ["Al", 0.8905, 0.8442, 0.8212], ["O", 0.608, 0.0067, 0.3081], ["Al", 0.4235, 0.8771, 0.8029], ["O", 0.5269, 0.5258, 0.7717], ["Ga", 0.4233, 0.5101, 0.6342], ["O", 0.5147, 0.3785, 0.9925], ["Al", 0.8614, 0.4736, 0.0068], ["O", 0.5347, 0.1683, 0.724], ["O", 0.8978, 0.0467, 0.4943], ["O", 0.1689, 0.0471, 0.4351], ["Al", 0.174, 0.5443, 0.0702], ["Al", 0.3638, 0.3296, 0.4173], ["O", 0.0907, 0.6129, 0.8438], ["Al", 0.1781, 0.0959, 0.588], ["Al", 0.8708, 0.0428, 0.1382], ["O", 0.7139, 0.2404, 0.9373], ["O", 0.8877, 0.4588, 0.6352], ["O", 0.4243, 0.8673, 0.4004], ["O", 0.3394, 0.0086, 0.2475], ["Al", 0.6262, 0.9393, 0.0035], ["O", 0.0151, 0.5225, 0.0216], ["O", 0.0333, 0.2899, 0.1387], ["Al", 0.0133, 0.0769, 0.3904], ["Al", 0.0697, 0.4473, 0.881], ["O", 0.0087, 0.8595, 0.4513], ["O", 0.1274, 0.1348, 0.8542], ["O", 0.7281, 0.955, 0.6171], ["O", 0.0173, 0.0092, 0.2387], ["Al", 0.01, 0.5505, 0.3065], ["Al", 0.6522, 0.8736, 0.7299], ["O", 0.8511, 0.1845, 0.7327], ["O", 0.3872, 0.1732, 0.9586], ["O", 0.6026, 0.7824, 0.2514], ["O", 0.5863, 0.2568, 0.2058], ["O", 0.1461, 0.4982, 0.2192], ["Al", 0.8479, 0.7484, 0.1149], ["O", 0.1713, 0.352, 0.9654], ["O", 0.4101, 0.7585, 0.1606], ["Al", 0.3899, 0.1564, 0.794], ["O", 0.3044, 0.1597, 0.6515], ["Al", 0.1829, 0.997, 0.1873], ["O", 0.3527, 0.3257, 0.7999], ["O", 0.2264, 0.2897, 0.355], ["Al", 0.7063, 0.2201, 0.1], ["O", 0.5379, 0.6506, 0.9692], ["O", 0.7385, 0.7567, 0.7998], ["O", 0.936, 0.8272, 0.6644], ["Ga", 0.5544, 0.2524, 0.5894], ["O", 0.4938, 0.8299, 0.6655], ["Al", 0.8646, 0.8929, 0.538], ["O", 0.4645, 0.2107, 0.4463], ["O", 0.1249, 0.9701, 0.6632], ["Al", 0.4922, 0.3924, 0.1626], ["O", 0.2047, 0.1458, 0.1235], ["O", 0.5801, 0.5297, 0.1715], ["Al", 0.472, 0.8996, 0.2447], ["O", 0.166, 0.7052, 0.0588], ["O", 0.2534, 0.8256, 0.5318], ["O", 0.3225, 0.3983, 0.5573], ["O", 0.1294, 0.4347, 0.7263], ["O", 0.7805, 0.3719, 0.1124], ["O", 0.2427, 0.9474, 0.0427], ["O", 0.8355, 0.8914, 0.2018], ["O", 0.9361, 0.1092, 0.0052], ["Al", 0.707, 0.8847, 0.3028], ["Al", 0.0202, 0.8357, 0.2961], ["O", 0.7719, 0.8207, 0.4285], ["Al", 0.3467, 0.3461, 0.9631], ["Al", 0.0975, 0.3152, 0.4453], ["O", 0.5655, 0.9258, 0.8566], ["Al", 0.819, 0.1214, 0.8891], ["O", 0.9898, 0.2322, 0.3668], ["O", 0.8014, 0.9717, 0.8459], ["O", 0.4502, 0.6258, 0.5034], ["Ga", 0.6714, 0.512, 0.6725], ["O", 0.6879, 0.2006, 0.4968], ["O", 0.6971, 0.3644, 0.7388], ["Ga", 0.0875, 0.1981, 0.9993], ["Al", 0.7393, 0.498, 0.2175], ["Al", 0.5393, 0.5221, 0.4186], ["O", 0.5621, 0.4259, 0.554], ["O", 0.3263, 0.6072, 0.7271], ["Al", 0.9921, 0.544, 0.5557], ["O", 0.0742, 0.4671, 0.4445], ["O", 0.4513, 0.4271, 0.3292]]}, "structure_after_r2scan": {"lattice_angstrom": [[11.138, 0.11, 0.156], [0.11, 11.03, 0.088], [0.156, 0.088, 11.135]], "sites_fractional": [["Ga", 0.7619, 0.6654, 0.455], ["O", 0.1052, 0.24, 0.5834], ["O", 0.9731, 0.7025, 0.2282], ["O", 0.9283, 0.3749, 0.8779], ["O", 0.5015, 0.9683, 0.0746], ["O", 0.312, 0.5256, 0.9754], ["O", 0.8016, 0.5971, 0.115], ["Al", 0.8543, 0.3453, 0.7433], ["O", 0.6824, 0.5546, 0.3683], ["O", 0.723, 0.0553, 0.064], ["O", 0.3416, 0.3464, 0.1322], ["O", 0.8149, 0.1671, 0.2264], ["O", 0.0904, 0.6601, 0.6048], ["O", 0.6833, 0.6689, 0.6008], ["Al", 0.0695, 0.7348, 0.9414], ["O", 0.0736, 0.8714, 0.863], ["Al", 0.1664, 0.9917, 0.8186], ["Al", 0.5553, 0.6876, 0.1281], ["Ga", 0.7723, 0.1066, 0.6104], ["Ga", 0.1893, 0.3168, 0.1945], ["O", 0.9191, 0.6294, 0.4421], ["Al", 0.1734, 0.5886, 0.714], ["Al", 0.9098, 0.296, 0.2404], ["Al", 0.2706, 0.917, 0.3873], ["Al", 0.6387, 0.3815, 0.8959], ["Ga", 0.5957, 0.1638, 0.3522], ["Al", 0.0927, 0.8281, 0.5893], ["O", 0.737, 0.512, 0.9172], ["O", 0.8845, 0.4474, 0.291], ["Al", 0.4137, 0.6069, 0.8764], ["Al", 0.4055, 0.7777, 0.527], ["Al", 0.6893, 0.667, 0.9266], ["O", 0.3305, 0.9979, 0.8081], ["O", 0.3552, 0.7633, 0.8872], ["Ga", 0.3059, 0.7911, 0.0458], ["Ga", 0.2334, 0.3147, 0.6815], ["Al", 0.3649, 0.0635, 0.0664], ["O", 0.6938, 0.7866, 0.0391], ["O", 0.9154, 0.759, 0.9679], ["O", 0.1786, 0.8569, 0.2736], ["Al", 0.885, 0.843, 0.8233], ["O", 0.6035, 0.0078, 0.3042], ["Al", 0.427, 0.8756, 0.8003], ["O", 0.5293, 0.5374, 0.7682], ["Ga", 0.4242, 0.5095, 0.6363], ["O", 0.5132, 0.3816, 0.9928], ["Al", 0.8633, 0.4704, 0.0117], ["O", 0.5382, 0.166, 0.7214], ["O", 0.8943, 0.0502, 0.5031], ["O", 0.17, 0.0475, 0.4325], ["Al", 0.1714, 0.542, 0.0699], ["Al", 0.3591, 0.3321, 0.4173], ["O", 0.0953, 0.615, 0.845], ["Al", 0.1834, 0.0981, 0.5839], ["Al", 0.8725, 0.0419, 0.1396], ["O", 0.7176, 0.2441, 0.9438], ["O", 0.8732, 0.4692, 0.6406], ["O", 0.4237, 0.8681, 0.3956], ["O", 0.3418, 0.0094, 0.2391], ["Al", 0.6436, 0.9391, 0.9831], ["O", 0.0146, 0.5198, 0.0214], ["O", 0.0321, 0.2899, 0.1401], ["Al", 0.0112, 0.0711, 0.3946], ["Al", 0.0696, 0.4486, 0.8808], ["O", 0.0087, 0.8651, 0.4498], ["O", 0.131, 0.1408, 0.8517], ["O", 0.7269, 0.944, 0.6254], ["O", 0.0167, 0.0072, 0.2396], ["Al", 0.0056, 0.5497, 0.3092], ["Al", 0.6453, 0.8295, 0.7054], ["O", 0.8469, 0.1815, 0.7376], ["O", 0.3879, 0.1751, 0.9549], ["O", 0.6057, 0.7823, 0.2502], ["O", 0.5856, 0.2594, 0.2086], ["O", 0.1411, 0.4953, 0.2199], ["Al", 0.8504, 0.7463, 0.1138], ["O", 0.1738, 0.3539, 0.9641], ["O", 0.4124, 0.76, 0.1614], ["Al", 0.3917, 0.1582, 0.7911], ["O", 0.3068, 0.1613, 0.6487], ["Al", 0.1841, 0.9982, 0.1841], ["O", 0.3543, 0.3302, 0.7954], ["O", 0.2247, 0.2901, 0.3572], ["Al", 0.7079, 0.2182, 0.1062], ["O", 0.5372, 0.6495, 0.9708], ["O", 0.7491, 0.7456, 0.8006], ["O", 0.9382, 0.8349, 0.6672], ["Ga", 0.5507, 0.2544, 0.587], ["O", 0.4847, 0.8213, 0.6575], ["Al", 0.8637, 0.8946, 0.5389], ["O", 0.4634, 0.214, 0.4472], ["O", 0.1325, 0.9716, 0.662], ["Al", 0.49, 0.3943, 0.1624], ["O", 0.2052, 0.1471, 0.1212], ["O", 0.5824, 0.5289, 0.1747], ["Al", 0.4758, 0.9019, 0.2379], ["O", 0.1662, 0.7051, 0.0592], ["O", 0.2486, 0.8215, 0.5247], ["O", 0.3229, 0.4019, 0.5573], ["O", 0.1232, 0.4364, 0.7231], ["O", 0.7857, 0.3679, 0.1208], ["O", 0.2462, 0.9476, 0.0405], ["O", 0.837, 0.8896, 0.1976], ["O", 0.9398, 0.1107, 0.0075], ["Al", 0.7062, 0.8873, 0.2973], ["Al", 0.0225, 0.8346, 0.2947], ["O", 0.7714, 0.8302, 0.4262], ["Al", 0.3481, 0.3473, 0.9625], ["Al", 0.0923, 0.3134, 0.4457], ["O", 0.5736, 0.9023, 0.8428], ["Al", 0.8214, 0.1219, 0.897], ["O", 0.9898, 0.2293, 0.3683], ["O", 0.7966, 0.9689, 0.8695], ["O", 0.4468, 0.625, 0.5], ["Ga", 0.6751, 0.5165, 0.6685], ["O", 0.6854, 0.1953, 0.4978], ["O", 0.6946, 0.3677, 0.7434], ["Ga", 0.0895, 0.2005, 0.9992], ["Al", 0.7398, 0.4973, 0.2231], ["Al", 0.5344, 0.5224, 0.4138], ["O", 0.5666, 0.4294, 0.5532], ["O", 0.3233, 0.6064, 0.7273], ["Al", 0.9859, 0.5484, 0.559], ["O", 0.0668, 0.4668, 0.4483], ["O", 0.4465, 0.43, 0.3281]]}, "run_times": ["r²SCAN and HSE06 on the channel's crystal in our DFT code (8 atoms): 8 s on 16 vCPUs (Intel Xeon).", "melt and quench of the insulator on the channel with PET-MAD, 10 runs (295 atoms): 849 to 2,560 s each on 16 vCPUs (AMD EPYC, Intel Xeon).", "r²SCAN relaxation of the stack in our DFT code, 10 runs (391 atoms): 155 to 551 s each on 16 vCPUs (AMD EPYC, Intel Xeon).", "melt, quench and vibrations of the glass with PET-MAD, on its energy's gradient, 6 runs (125 atoms): 4,374 to 4,922 s each on 4 vCPUs (AMD EPYC).", "r²SCAN relaxation of the glass in our DFT code, 6 runs (125 atoms): 120 to 239 s each on 16 vCPUs (AMD EPYC, Intel Xeon).", "levels of the glass in our DFT code, once with HSE06 and twice with dielectric-dependent PBE0, 6 runs (125 atoms): 197 to 391 s each on 16 vCPUs (AMD EPYC, Intel Xeon)."]}